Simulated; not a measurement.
{"formula": "HoCo2Si2", "space_group": "I4/mmm", "property": "optical response and colour of a metal", "method": {"name": "r²SCAN", "program": "our DFT code", "known_error": "In our tests on 21 metals, its reflectance near 633 nm missed the measured one by 4 percentage points in the median, but by 19 to 28 in copper, TiN and AuAl₂, and in an earlier test by 38 in VN."}, "notes": ["The spectrum is that of independent particles, without local fields or spin–orbit coupling. The free electrons' damping isn't calculated, but taken as 0.1 eV. The transitions between bands are smeared by 0.1 eV, and their lifetimes, which would smooth peaks and dips, are left out.", "A reflectance is a flat surface's at normal incidence, and the colour is that of its mirror reflection in daylight. They and ε are means over polarisations. The film is free-standing and has that mean ε, and the sunlight is AM1.5G. The sphere is far smaller than the wavelength, and a value for a range is a mean over photon energy. The dip is the lowest clear local minimum from 390 to 750 nm, and its place is only rough.", "The 4f electrons of Ho are held in the core, so every transition from or to them is missing.", "The lowest plasmon is taken as the first energy at which ε₁ rises through zero with an ε₂ under 2, or under 5 if that zero is sharp. The strongest peak of energy loss can lie far higher. Over 8 eV ε₁ often grazes zero, so the plasmon can be many eV wide, and another zero could have counted. Its energy hasn't been tested against measurement.", "The remaining notes are on the crystal's structure and ground state.", "Ho is calculated as trivalent, with its 4f electrons held in the core, so their moment and levels are left out. Its PAW file is pslibrary's, regenerated with an added f projector that was set by agreement with VASP."], "values": {"unscreened_plasma_energy_of_free_electrons_eV": 4.1, "least_unscreened_plasma_energy_over_polarisations_eV": 3.48, "polarisation_of_plasmon_and_onset": "along c", "lowest_plasmon_eV": 17.62, "interband_onset_eV": null, "reflectance_percent": {"450 nm": 42, "550 nm": 42, "633 nm": 50, "650 nm": 50}, "permittivity_at_633_nm": {"ε1": -3.0, "ε2": 15}, "dip_in_reflectance": {"wavelength_nm": 480, "reflectance_percent": 38}, "interband_ε2": {"0.5 eV": 47, "0.75 eV": 47, "1 eV": 28, "1.25 eV": 22, "1.5 eV": 18, "2 eV": 14, "3 eV": 12, "5 eV": 7.1}, "plasmonic_quality_−ε1/ε2_at_633_nm": 0.2, "colour_CIELAB": {"L*": 72, "a*": 6, "b*": 3, "C*": 6}, "sunlight_absorbed_by_an_opaque_piece_percent": 45, "daylight_through_a_10_nm_film_percent": 39, "width_of_hyperbolic_range_eV": 0.0, "absorption_of_a_small_sphere_in_water_um2_per_um3": {"400 to 700 nm": 18, "700 to 1350 nm": 6.9}, "mean_interband_ε2_from_800_to_2500_nm": 32}, "structure": {"cell": {"a": 3.836, "c": 9.68}, "sites": [["Ho", "2a", 0, 0, 0], ["Co", "4d", 0, 0.5, 0.25], ["Si", "4e", 0, 0, 0.3713]], "relaxed_in": "r²SCAN", "starting_structure": "a calculated one from the Materials Project"}, "ground_state": {"method": "r²SCAN", "program": "our DFT code", "energy_above_hull_meV_per_atom": 0, "magnetic_order_without_4f_moments": "none"}, "notes_on_the_results": {"notes": ["The free electrons' plasma energy is 4.10 eV (3.5 across c and 5.1 along c). The plasmon is given for light polarised along c, where the crystal conducts best. That polarisation's ε₁ first rises through zero at 1.92 eV, but with an ε₂ of 5.9 that is too damped to count as a plasmon. The lowest zero that is sharp, or has little loss, is the plasmon at 17.62 eV.", "Up to 8 eV, the mean ε₂ of the transitions between bands has local peaks of 49 at 0.6 eV, 13 at 3.1 eV and 9.7 at 6.6 eV. For light polarised along c, the ε₂ of the transitions between bands is already over 1 at 0.3 eV, the lowest energy that is looked at, so no onset is given. A clear window, in which it stays under 1 just above the plasmon, is looked for only where the plasmon lies under 5 eV.", "At 633 nm, by axis, ε is −4.6 + 19i across c and 0.27 + 6.0i along c. Depending on the polarisation, it reflects 58% across c and 33% along c, a contrast of 25 points.", "The absorption of a small sphere of it in water has no strong, clear peak between 0.5 and 5 eV, but rises to 48 μm² per μm³ by 5 eV. The sphere's plasmon needs ε₁ near −3.5 and a small ε₂.", "From 0.51 eV to 1.73 eV, ε₁ is negative for one polarisation and positive for another, and that is the widest of several such stretches. But to count as hyperbolic it has to be larger in size than ε₂ in both, and no such range is 0.05 eV wide. Within that stretch it comes nearest at 0.68 eV, where ε is 11 + 42i across c and −59 + 81i along c."]}, "run_times": {"this_property": ["Our DFT code, r²SCAN single point with independent-particle optics (5 atoms, 864 k-points, 38 empty bands): 3.1 min on 4 vCPUs (AMD EPYC)."]}}